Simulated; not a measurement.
{"material": "amorphous Hf₅₃Sr₄₇ oxide", "nominal_atomic_percent": {"Hf": 20.95, "O": 60.47, "Sr": 18.58}, "how_its_cells_were_made": "The learned potential PET-MAD-S 1.6 cooled 6 melts of about 100 atoms (starting temperature 4300 to 4500 K) at 94 to 300 K/ps, with its pressure corrected to DFT's, to 45% of their starting temperature, and then to 300 K in a few ps. VASP, in r²SCAN+rVV10 without spin, then relaxed each glass's atoms and volume at 0 K. Springs kept the hot anions from pairing. So fast a quench leaves more disorder than a real glass has, and the composition may really crystallise or unmix.", "cell": "Number 2 of 6. One cell's values scatter about the glass's.", "atoms_in_the_cell": {"Hf": 21, "O": 60, "Sr": 18}, "structure": {"method": "A learned potential's quench, last relaxed in r²SCAN+rVV10 by our DFT code.", "cubic_cell_side_angstrom": 11.503, "positions_angstrom": {"Hf": [[0.68, 7.82, 1.89], [6.19, 7.42, 1.89], [2.25, 1.09, 6.96], [7.6, 9.7, 8.17], [2.08, 9.49, 7.15], [6.31, 3.94, 6.21], [1.31, 8.34, 10.06], [6.07, 4.43, 10.14], [0.41, 4.54, 1.6], [1.67, 10.71, 0.91], [11.36, 5.28, 9.82], [8.99, 2.47, 8.34], [7.16, 7.6, 4.94], [1.03, 6.49, 7.12], [9.9, 0.42, 2.71], [8.89, 5.81, 0.89], [3.16, 4.05, 7.2], [6.47, 8.1, 10.36], [10.86, 11.46, 8.16], [4.86, 1.88, 4.53], [3.72, 1.83, 0.94]], "O": [[4.9, 5.97, 2.11], [6.43, 5.99, 5.85], [5.8, 0.21, 4.02], [8.23, 3.65, 6.79], [10.74, 6.4, 1.46], [2.13, 3.34, 1.09], [0.83, 8.23, 6.24], [0.15, 9.07, 0.28], [2.96, 0.32, 2.13], [7.38, 2.93, 9.49], [3.26, 0.72, 5.13], [1.96, 2.93, 6.0], [7.73, 6.34, 2.83], [10.48, 1.54, 4.14], [1.77, 6.11, 2.06], [6.75, 8.89, 6.38], [6.06, 8.59, 3.47], [4.36, 3.87, 5.46], [4.65, 3.49, 11.06], [5.5, 9.08, 8.87], [8.92, 10.58, 3.69], [8.42, 1.18, 1.72], [7.77, 7.57, 8.86], [11.28, 7.06, 8.71], [2.51, 0.66, 11.16], [4.32, 2.71, 2.75], [7.76, 7.49, 0.45], [9.68, 1.2, 6.95], [2.82, 5.9, 6.34], [9.72, 4.17, 1.81], [7.01, 0.01, 7.83], [5.23, 4.35, 8.07], [7.38, 4.56, 0.18], [9.93, 1.09, 9.59], [9.54, 9.91, 7.73], [7.69, 9.81, 10.23], [11.39, 3.84, 11.21], [5.29, 0.83, 0.27], [6.71, 3.04, 4.43], [0.56, 9.94, 9.01], [11.14, 5.53, 6.18], [2.63, 9.29, 11.12], [9.6, 5.95, 10.52], [3.23, 2.34, 8.29], [2.03, 9.29, 2.3], [0.84, 11.03, 6.47], [0.12, 0.23, 1.69], [3.58, 9.06, 5.95], [5.5, 8.83, 0.57], [1.21, 6.47, 10.9], [8.99, 7.43, 5.43], [3.3, 11.11, 7.92], [5.69, 1.89, 6.46], [1.58, 4.79, 8.5], [10.26, 3.94, 8.61], [0.63, 1.53, 8.03], [2.47, 7.92, 8.43], [11.23, 8.04, 3.51], [0.6, 4.04, 3.49], [5.39, 6.31, 10.26]], "Sr": [[7.98, 0.99, 5.27], [2.98, 5.13, 3.9], [3.78, 10.0, 3.67], [1.44, 1.74, 3.48], [9.69, 8.5, 10.33], [11.09, 3.13, 5.99], [4.3, 10.58, 10.31], [3.36, 5.62, 0.23], [4.75, 7.25, 7.45], [9.06, 6.05, 7.52], [6.72, 10.99, 1.78], [6.44, 3.99, 2.33], [1.44, 2.44, 10.03], [10.46, 9.4, 5.29], [9.14, 2.6, 0.01], [10.17, 5.94, 3.97], [5.2, 10.77, 6.39], [5.46, 1.59, 8.86]]}}, "density": {"method": "The volume that VASP's r²SCAN+rVV10 gave after the learned potential's quench.", "known_error": "It was 4% from the measured density (root mean square) in 45 oxide glasses and dense films.", "g_per_cm3": 6.86}, "thermal_conductivity": {"method": "Calculated by the harmonic theory of Allen and Feldman, in r²SCAN+rVV10 without spin, by our plane-wave PAW DFT code. That relaxed the cell's atoms again at its volume, to 0.003 eV/Å, and found its force constants by perturbation theory, at 500 eV and Γ. They were interpolated to 4×4×4 wavevectors, with the long-ranged forces of the Born charges. A mode's diffusivity sums its couplings to the others by the heat flux, and we gave that sum's delta function a Gaussian's standard deviation of 0.9 meV, which is four spacings of the lower half of the modes. The modes have Bose–Einstein statistics, and the structure is frozen at every temperature. Anharmonicity, the long free paths of sound waves, any electrons' heat and a film's interfaces are left out.", "known_error": "It usually reads low, and it failed its check on films. For about 55 bulk oxide glasses at room temperature, it gave a median 0.8 of the measured value, and 0.65 to 1.1 for eight in ten. About a quarter of those were measured as diffusivities, which we multiplied by our own heat capacities. For 19 oxide and nitride films the median was 0.8 too, but that range was 0.5 to 1.6, and it predicted the changes between one laboratory's films no better than assuming none. In–Zn and In–Ga–Zn oxides read 0.45 to 0.75, and no oxide of Hf or Zr could be checked. Other temperatures are nearly unchecked, and the cold values can be much lower still, as Si₃N₄'s was at 100 K.", "at_300_k_w_per_m_k": 0.667, "along_x_y_and_z_at_300_k_w_per_m_k": [0.673, 0.71, 0.619], "by_temperature_w_per_m_k": {"100 K": 0.38, "150 K": 0.494, "200 K": 0.573, "250 K": 0.629, "300 K": 0.667, "400 K": 0.714, "500 K": 0.739, "600 K": 0.754}}, "dielectric_response": {"method": "Perturbation theory in r²SCAN+rVV10 by our DFT code, on a shifted 2×2×2 mesh, with the ions' part from the harmonic modes at Γ. One soft mode can dominate that part in a cell.", "known_error": "These weren't themselves checked against measurements. In 356 oxide cells both constants were a median 2% above those of a method in VASP, whose static constant erred by about 25% against measured oxides. That one was 1.6 to 1.8 times too high for five of nine films with much La or Zr, and only 0.4 to 0.6 of the four highest measured constants, those of Nb₂O₅, SrTa₂O₆, LaLuO₃ and a bismuth borate.", "electronic_dielectric_constant": 3.61, "static_dielectric_constant": 17.4, "mean_born_charges_e": {"Hf": 4.49, "O": -2.33, "Sr": 2.52}}, "notes_on_the_results": {"remarks": ["1 of the 6 melts showed Bragg peaks at first, and ended amorphous only when cooled again, faster."]}, "run_times": ["r²SCAN+rVV10 relaxation, perturbation theory with a field and Allen–Feldman sums in our DFT code (99 atoms): 1,019 s on 16 vCPUs (AMD EPYC)."]}